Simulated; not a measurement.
{"film": "amorphous In–Ga oxide (In:Ga = 1:5)", "defect": "an oxygen vacancy", "method": "Plane-wave PAW DFT in VASP 6.6.1, with the potentials In_d, Ga_d_GW, Zn, O and H, at 450 eV, in a periodic amorphous cell of about 72 metal atoms, made self-consistent at the one k-point (¼, ¼, ¼). Each run begins with a rough one in PBEsol, which in a charged cell gives a BRMIX warning, as it starts from neutral atoms. Every run is a single point at a structure that r²SCAN relaxed in our DFT code, in a cell that a learned potential had quenched. A defect's structure is a minimum from a search about one site. It needn't be the lowest there, nor its charge the stable one. The cell has one defect for about 100 O, and a uniform background cancels any charge. Its O are matched to the perfect film's by the least movement, which also names any vacant site, and a distance from the defect is from the nearest of that site and its H. r²SCAN and LAK are meta-GGAs, and HSE06 is a screened hybrid. A hyperfine coupling, as ESR or ENDOR sees it, is between the cell's one unpaired electron and a nucleus, with the atoms at rest, scalar relativity and no spin–orbit coupling. It has an isotropic (Fermi contact) part and a dipolar one, and its principal values include both. The core's polarisation is included for O, and left out for the metals. The nuclear g-factors are 5.586 for ¹H, −0.758 for ¹⁷O, 1.231 for ¹¹⁵In, 1.344 for ⁶⁹Ga and 0.350 for ⁶⁷Zn, from PySCF's table. An atom's spin is that within its own sphere, so the atoms' spins add up to less than one, and H's small sphere holds only about 37% of a neutral H atom's. The spread is the share of the atoms over which the spin lies, by the participation ratio of their spins' sizes. The pattern's standard deviation is that in field of all the ESR lines together, resolved splittings included, from the couplings of all the cell's In, Ga and H, taken as those isotopes, over all directions, at a g of 2 and in a much greater field. It isn't one line's width, and where one nucleus gives most of it, ESR may see separate lines. In, Ga and Zn count as bonded to O within 2.65, 2.35 and 2.5 Å, and to H within 2.45, 2.2 and 2.25, and H to O within 1.3.", "film's_making": "The film is modelled by 8 cubic, periodic and stoichiometric cells of 180 atoms, with no surface and no hydrogen of their own. A learned potential cooled each from a melt, at 10 K/ps from 1,900 to 700 K, at no pressure. r²SCAN relaxed the cells to zero pressure, though a cube keeps a shear stress of about 1 GPa, and aged them: it put a vacancy (neutral, and +2) or a proton at each O, or a hydride beside each metal atom, relaxed, undid that and relaxed again, and kept any form that was over 0.04 eV lower with no O–O or metal–metal bond. A wider search can still find lower ones. A sputtered or ALD film isn't made so, and its structure may differ.", "known_errors": "Such a form is almost never the stable one, and many sites have none. Of about 2,100, 99% lay over the mean of the two neighbouring charges in HSE06, and a neutral H atom by 1.7 to 3.2 eV. In eight small radicals in r²SCAN, each element's largest principal values were on average within 3% of those of PySCF with all electrons. In another, whose spin lies in a p orbital of O, r²SCAN's isotropic part there was 50% too large, and HSE06's 4%. At a Zn with spin in its d shell, the core's term that is left out can exceed the isotropic coupling. In six defects' cells in r²SCAN, four k-points moved the largest isotropic coupling by at most 3%, though in three the gap closed, so a larger cell, which wasn't tried, might not hold the electron so. LAK's and HSE06's values are at r²SCAN's structure, and would differ at their own. No second code has repeated a film.", "lab_check": "Against the largest principal values at ten nuclei, of interstitial Zn in ZnSe, H in CaF₂, muonium in MgO and the radicals ZnH, GaO and InO, HSE06's median miss was 5%, with eight within 30%, which passes our bars of 15% and three quarters. r²SCAN's was 5%, and LAK's 6%. But the only Ga and In among them, in GaO and InO, were 46 and 68% too small in HSE06, 30 and 44% in r²SCAN, and 10 and 12% in LAK. We found no measured coupling of a vacancy, or in a film.", "series": "Hyperfine couplings: oxygen vacancies in amorphous In–Ga oxide (In:Ga = 1:5)", "cell": {"name": "cell 3, site 167", "atoms_with_no_defect": "In12 Ga60 O108", "side_Å": 13.06, "film's_density_g/cm³": 5.5}, "charge": "+1", "metals_about_the_vacant_site_in_the_perfect_film": "Ga3", "atoms_within_4_Å_of_the_defect_or_described_below,_by_their_numbers_in_this_cell,_xyz_in_Å": "the vacant site: 0.00 0.00 0.00; Ga 42: 0.05 -1.15 1.19; Ga 52: -1.76 0.02 -0.76; O 89: 1.61 -0.24 1.17; Ga 35: 1.97 0.79 -0.39; O 158: 0.57 2.06 -0.80; O 169: -2.54 -1.14 0.69; O 149: -1.67 -1.57 -1.84; O 98: -0.15 -2.91 0.63; O 141: 2.57 -0.83 -1.26; O 72: -0.69 2.24 1.92; O 93: -1.58 1.04 -2.44; O 175: -2.78 1.48 -0.10; O 124: -0.76 -1.15 2.88; O 135: 0.58 -0.32 -3.13; Ga 17: -0.35 2.44 -2.32; O 166: 2.50 2.15 0.94; Ga 65: -0.79 -3.17 -1.14; Ga 25: -2.47 2.23 1.57; O 96: 0.75 -2.91 -2.13; In 2: 0.75 3.50 0.92; Ga 32: -2.62 -0.94 2.58; Ga 69: 1.97 -1.56 -2.87; Ga 28: -1.03 -1.12 -3.53; In 9: -3.03 1.45 -3.88; In 8: 2.91 0.94 2.61", "about_this_form": ["The perfect film here is a lower form of the cell, to which the search for this defect led."], "electrons": "one more than O²⁻, OH⁻, H⁻ and H₂ need", "spin's_spread": {"r²SCAN": 0.042, "LAK": 0.043, "HSE06": 0.038}, "atom_with_the_most_spin_in_its_sphere": {"r²SCAN": "Ga 52", "LAK": "Ga 52", "HSE06": "Ga 52"}, "nuclei,_which_are_any_H_and_the_atoms_with_the_most_spin_or_contact_density": [{"nucleus": "⁶⁹Ga of atom 52", "neighbours": "O at 1.90, 1.92, 1.97 and 2.01 Å; nearest metal Ga at 2.90 Å", "from_the_defect_Å": 1.92, "in_the_perfect_film": "O at 1.87, 1.90, 1.91, 1.98 and 2.05 Å; nearest metal Ga at 3.09 Å", "moved_from_there_Å": 0.09, "spin_in_s,_p_and_d": {"r²SCAN": "0.066 0.077 0.012", "LAK": "0.065 0.076 0.012", "HSE06": "0.068 0.080 0.014"}, "isotropic_coupling_MHz": {"r²SCAN": 1279, "LAK": 1261, "HSE06": 1287}, "principal_values_MHz": {"r²SCAN": [1225, 1227, 1386], "LAK": [1203, 1205, 1375], "HSE06": [1232, 1233, 1397]}}, {"nucleus": "⁶⁹Ga of atom 42", "neighbours": "O at 1.80, 1.85 and 1.87 Å; nearest metal Ga at 2.90 Å", "from_the_defect_Å": 1.66, "in_the_perfect_film": "O at 1.85, 1.85, 1.86 and 1.86 Å; nearest metal Ga at 3.06 Å", "moved_from_there_Å": 0.31, "spin_in_s,_p_and_d": {"r²SCAN": "0.050 0.070 0.015", "LAK": "0.049 0.069 0.014", "HSE06": "0.051 0.073 0.016"}, "isotropic_coupling_MHz": {"r²SCAN": 947, "LAK": 934, "HSE06": 944}, "principal_values_MHz": {"r²SCAN": [896, 900, 1044], "LAK": [880, 884, 1039], "HSE06": [891, 896, 1044]}}, {"nucleus": "¹⁷O of atom 169", "neighbours_(and_how_many_O_each_metal_has)": "Ga at 1.88 Å (4 O), Ga at 1.90 Å (4 O), Ga at 2.01 Å (4 O)", "from_the_defect_Å": 2.87, "in_the_perfect_film": "Ga at 1.86 Å (4 O), Ga at 1.88 Å (4 O), Ga at 2.05 Å (5 O)", "moved_from_there_Å": 0.04, "spin_in_s,_p_and_d": {"r²SCAN": "0.010 0.075 0.000", "LAK": "0.010 0.076 0.000", "HSE06": "0.011 0.073 0.000"}, "isotropic_coupling_MHz": {"r²SCAN": -94, "LAK": -96, "HSE06": -94}, "principal_values_MHz": {"r²SCAN": [-79, -79, -125], "LAK": [-82, -82, -125], "HSE06": [-79, -79, -124]}}, {"nucleus": "¹⁷O of atom 89", "neighbours_(and_how_many_O_each_metal_has)": "Ga at 1.80 Å (3 O), Ga at 1.91 Å (5 O), In at 2.28 Å (6 O)", "from_the_defect_Å": 2.0, "in_the_perfect_film": "Ga at 1.85 Å (4 O), Ga at 1.89 Å (4 O), In at 2.24 Å (6 O)", "moved_from_there_Å": 0.96, "spin_in_s,_p_and_d": {"r²SCAN": "0.005 0.066 0.000", "LAK": "0.005 0.071 0.000", "HSE06": "0.005 0.064 0.000"}, "isotropic_coupling_MHz": {"r²SCAN": -39.6, "LAK": -41.6, "HSE06": -37.0}, "principal_values_MHz": {"r²SCAN": [-25.9, -26.4, -66.5], "LAK": [-28.1, -28.6, -68.2], "HSE06": [-23.5, -24.3, -63.2]}}, {"nucleus": "¹¹⁵In of atom 8", "neighbours": "O at 2.06, 2.10, 2.18, 2.20, 2.28 and 2.41 Å; nearest metal Ga at 2.96 Å", "from_the_defect_Å": 4.02, "in_the_perfect_film": "O at 2.08, 2.11, 2.16, 2.24, 2.29 and 2.40 Å; nearest metal Ga at 2.95 Å", "moved_from_there_Å": 0.07, "spin_in_s,_p_and_d": {"r²SCAN": "0.003 0.002 0.001", "LAK": "0.002 0.002 0.001", "HSE06": "0.002 0.002 0.001"}, "isotropic_coupling_MHz": {"r²SCAN": 78.0, "LAK": 60.9, "HSE06": 65.0}, "principal_values_MHz": {"r²SCAN": [75.1, 75.3, 83.6], "LAK": [57.9, 58.1, 66.7], "HSE06": [62.1, 62.2, 70.6]}}, {"nucleus": "¹¹⁵In of atom 9", "neighbours": "O at 2.06, 2.09, 2.14, 2.19, 2.34 and 2.45 Å; nearest metal Ga at 3.17 Å", "from_the_defect_Å": 5.13, "in_the_perfect_film": "O at 2.08, 2.09, 2.16, 2.18, 2.31 and 2.45 Å; nearest metal Ga at 3.17 Å", "moved_from_there_Å": 0.02, "spin_in_s,_p_and_d": {"r²SCAN": "0.003 0.001 0.000", "LAK": "0.003 0.001 0.000", "HSE06": "0.003 0.001 0.000"}, "isotropic_coupling_MHz": {"r²SCAN": 83.9, "LAK": 69.1, "HSE06": 69.9}, "principal_values_MHz": {"r²SCAN": [82.4, 82.5, 86.8], "LAK": [67.5, 67.6, 72.1], "HSE06": [68.4, 68.5, 72.9]}}], "ESR_pattern's_standard_deviation_mT": {"whole": {"r²SCAN": 65.0, "LAK": 63.7, "HSE06": 64.8}, "without_the_nucleus_that_adds_most": {"r²SCAN": 40.1, "LAK": 38.8, "HSE06": 39.3}}, "run_times": ["r²SCAN single point with spin, and hyperfine couplings, in VASP (179 atoms): 2,774 s on 16 vCPUs (AMD EPYC).", "LAK single point with spin, and hyperfine couplings, in VASP (179 atoms): 2,261 s on 16 vCPUs (Intel Xeon).", "HSE06 single point with spin, and hyperfine couplings, in VASP (179 atoms): 4,374 s on 32 vCPUs (Intel Xeon)."]}